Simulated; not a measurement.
{"formula": "WFe2Zn", "space_group": "Fm-3m", "property": "Bader charges", "method": {"name": "r²SCAN, with Bader's analysis of the density", "program": "our DFT code", "known_error": "In our tests on over 100 crystals, our DFT code's and VASP's mean charges of an element differed by 0.01 e in the median, and by about 0.3 e at most, in perchlorates, where our DFT code's match a calculation with all the electrons."}, "notes": ["A Bader charge is not an oxidation state: in a salt it's usually smaller, and in an alloy it also counts how the atoms share the space.", "Our own script averages the atoms' charges, and gives any maximum of the density on a bond between two like atoms of a non-metal or metalloid to those atoms.", "Electrons between the atoms, as in an electride, count as an atom's unless the density has a maximum there.", "The values leave out spin–orbit coupling.", "The remaining notes are on the crystal's structure and ground state.", "r²SCAN puts the magnetic metals Cr, Fe and Co too low in energy beside many of their compounds, so one that has been made can seem unstable, most of all where that element is among its competing phases.", "r²SCAN can give a metal moments that are too large, or that the real one lacks, and can choose the wrong order."], "caution": "The crystal's structure or ground state is in some doubt; see the notes after the results.", "structure": {"cell": {"a": 5.917}, "sites": [["W", "4a", 0, 0, 0], ["Fe", "8c", 0.25, 0.25, 0.25], ["Zn", "4b", 0.5, 0.5, 0.5]], "relaxed_in": "r²SCAN", "starting_structure": "a calculated one from the Alexandria database"}, "values": {"mean_charges_e": {"W": 0.11, "Fe": -0.06, "Zn": 0.01}, "mean_basin_volumes_Å3": {"W": 16.4, "Fe": 11.8, "Zn": 11.7}}, "ground_state": {"method": "r²SCAN", "program": "our DFT code", "energy_above_hull_meV_per_atom": 134, "magnetic_order": "antiferromagnetic"}, "notes_on_the_results": {"notes": ["The remaining notes are on the crystal's structure and ground state.", "In its magnetic order, a distortion strains the crystal by up to 0.8%, which is averaged out in the structure that is given."]}, "run_times": {"this_property": ["Our DFT code, r²SCAN single point with Bader charges (8 atoms, 864 k-points, spin-polarised): 75 s on 4 vCPUs (AMD EPYC)."]}}